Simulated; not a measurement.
{"title": "On fluorinated wurtzite ZnO(10-10), with 11.9 F per nm², PCl₃ hands one Cl to one Zn atom, and leaves with one of the surface's halogen atoms", "sort": "barrier of a ligand exchange", "process": "A model of a step in thermal atomic layer etching. Materials and reagents are varied systematically, so this pair needn't be a known or workable etch.", "equation": "F* + PCl₃ → Cl* + PFCl₂", "notation": "A star marks what is bound to the surface. Each gas is the one written molecule, though some would condense or form dimers, as those of Al and Ga do strongly.", "surface": "fluorinated wurtzite ZnO(10-10), with 11.9 F per nm². The reacting atom is one of the top Zn atoms, chosen for its bonds to F. It starts with 4 F and 1 O as neighbours, of which no F is terminal. Only paths that hand the ligand to that atom were searched.", "series": [{"series": "On fluorides and fluorinated surfaces, PCl₃ hands one Cl to a metal atom, and leaves with one of the surface's halogen atoms", "what_changes": "the surface", "here": "fluorinated wurtzite ZnO(10-10), with 11.9 F per nm²"}, {"series": "On fluorinated wurtzite ZnO(10-10), with 11.9 F per nm², a reagent hands one Cl to one Zn atom, and leaves with one of the surface's halogen atoms", "what_changes": "the reagent", "here": "PCl₃"}, {"series": "On fluorinated wurtzite ZnO(10-10), with 11.9 F per nm², MCl₃ hands one Cl to one Zn atom, and leaves with one of the surface's halogen atoms", "what_changes": "the central atom M", "here": "P"}], "method": {"slab": "The slab was cut from the bulk crystal, with 4 bilayers, of which the lowest 2 are held. Some of the top layer's O were each exchanged for two F, at places that were sought with the learned potential PET-MAD and ranked in r²SCAN+rVV10. That layer is an oxyfluoride, with about a quarter of the F below the surface. Its back has the same ending, which is held too. For this record DFT relaxed all but the 72 held atoms of the slab's 144 (Zn₆₄O₄₈F₃₂), in a periodic cell of 12.23 by 12.23 Å at 116° (1.34 nm²) that is 30 Å high.", "dft": "Plane-wave PAW DFT, with a cutoff of 570 eV (around which the plane waves fade out), the Γ point alone, Gaussian smearing of 0.02 eV and a dipole correction. Each gas is one molecule in a box, at the same cutoff. Structures were converged on r²SCAN+rVV10's own forces, to 0.03 eV/Å unless a doubt says otherwise, by our optimiser, in which a learned potential only chooses the next point. Each energy is then a single point with a search for lower electronic states, magnetic ones included. The values in HSE06-D3(BJ), rev-vdW-DF2, RPBE and ωB97M-V are such single points on r²SCAN+rVV10's structures, and not those methods' own minima or saddles. RPBE has no dispersion term, so can put a state that dispersion binds, as it does a large adsorbed molecule, far too high.", "search": "Paths were searched with the potential PET-MAD (PET-MAD-S 1.6, learned from r²SCAN without spin), with D3(BJ) added. From 48 choices of reacting atoms it relaxed 214 poses with the bonds half made, tried to climb from 33 of them to saddles, and drove the bonds from 20 other starts, and found 34 paths, repeats included. The choices were of these sorts: P goes to a bridging F of the same Zn atom; P goes to a bridging F that isn't bonded to that Zn atom. 3 of the lowest paths were then tried in DFT. The record gives one that runs downhill from the gas if there is one, and otherwise the lowest, preferring those without side reactions. Each saddle has a negative curvature in DFT, and was followed down on both sides. A lower path, or another reaction altogether, may exist. Any barrier between the gas and the path's start wasn't searched for in DFT. Where a path's products lie above its saddle, it was ranked mostly by their energy in the potential. The potential also searched for deeper bound states, from about 30 starts in which the ligand had already passed. In r²SCAN+rVV10, none had a rise to the products over 0.1 eV above the path's largest.", "zero_point_terms": "They are harmonic, from the vibrations of 18 atoms at and around the reacting bonds, with all the others held.", "warnings": "The optimiser's points go through the program's interface for dynamics, which can warn of a trajectory's energy whenever the search jumps to an unrelated structure. A real change of electronic state at a given structure shows against its single point, and is then listed as a doubt."}, "known_errors": ["This sort missed our check against the temperatures at which chlorosilanes begin to exchange Cl for F on fluoride powders, which tests only an order. Over 14 cases, the path's highest point over the free reagent in r²SCAN+rVV10 put 16 of 22 like pairs (73%) in the measured order, where the mark was 75% and chance gives 50%. No other reagent or sort of surface was tested. Si(CH₃)₄, which doesn't react, lay above SiCl₄ on 5 of the 5 fluorides that have both values, where the mark was 5 of 6. No single step's measured barrier was found.", "A search with twice the effort and another seed led DFT to a highest saddle or a product over 0.1 eV lower in 8 of 28 repeated cases (by up to 1.19 eV), and to another sort of outcome in 3. On bare oxides alone, it found a lower one in 4 of 7. A finer k-mesh changed 14 cases' energies by 0.003 eV on average (0.4% of their mean size), and by at most 0.01.", "Molecules and crystals passed our check of the changes between like cases, against measured or tabulated enthalpies, which include the vibrations that these energies lack. r²SCAN+rVV10's mean errors, with their shares of the enthalpies' mean size, were 0.17 eV (5%) for 19 sublimations of halides, 0.10 eV (9%) for 13 gaseous dimers and adducts, 0.31 eV (33%) for 9 gas reactions that each exchange two to four F for Cl (half of it from InF₃ alone) and 0.33 eV (35%) for 4 reactions that form gaseous acetylacetonates. In the first two groups its values mostly lie above the enthalpies. On r²SCAN+rVV10's structures the four shares were 4, 8, 50 and 52% in HSE06-D3(BJ); 11, 10, 39 and 46% in rev-vdW-DF2; 43, 42, 41 and 53% in RPBE; 4, 5, 35 and 24% in ωB97M-V.", "Energies are electronic ones, extrapolated to no smearing, with no zero-point, thermal or entropy terms and no spin–orbit coupling. They hold for this slab and coverage, and the slab's size wasn't varied for this case."], "doubts": ["Some of these results are doubtful; see the notes after them."], "reacting_bonds": {"site_and_mechanism": "P goes to a bridging F that isn't bonded to that Zn atom", "bonds_to_form": ["Cl147–Zn131", "P145–F141"], "bonds_to_break": ["P145–Cl147"], "bonds_free_to_break_or_stay": ["F141–Zn130", "F141–Zn136"]}, "outcome": "One saddle was found on the path. The step's largest rise is from the path's end to the products apart.", "values": [{"quantity": "barrier", "definition": "The energy of the saddle less that of the adsorbed complex. The path itself starts 0.25 eV above the latter, and no barrier between those two was calculated.", "eV": {"r²SCAN+rVV10": 0.52, "HSE06-D3(BJ)": 0.56, "rev-vdW-DF2": 0.56, "RPBE": 0.69, "ωB97M-V": 0.65}, "agreement": "The slab's 4 methods with dispersion span 0.13 eV, or 25% of r²SCAN+rVV10's value.", "zero_point_term_to_add_eV": {"r²SCAN+rVV10": 0.0}}, {"quantity": "saddle's energy from the gas", "definition": "The energy of the saddle less that of the reactants apart. It's negative where the saddle lies below the gas's level.", "eV": {"r²SCAN+rVV10": -0.16, "HSE06-D3(BJ)": -0.05, "rev-vdW-DF2": 0.15, "RPBE": 1.29, "ωB97M-V": 0.07}, "agreement": "The slab's 4 methods with dispersion disagree on the sign, and span 0.31 eV, or 194% of r²SCAN+rVV10's value. RPBE, without dispersion, has the opposite sign to r²SCAN+rVV10.", "zero_point_term_to_add_eV": {"r²SCAN+rVV10": 0.02}}, {"quantity": "reverse barrier", "definition": "The energy of the saddle less that of the path's end.", "eV": {"r²SCAN+rVV10": 0.68, "HSE06-D3(BJ)": 0.57, "rev-vdW-DF2": 0.5, "RPBE": 0.23, "ωB97M-V": 0.73}, "agreement": "The slab's 4 methods with dispersion span 0.23 eV, or 34% of r²SCAN+rVV10's value.", "zero_point_term_to_add_eV": {"r²SCAN+rVV10": -0.03}}, {"quantity": "largest rise", "definition": "Each method's own largest rise from one state to a later one, between the reactants and the products, among the states that it calculated. In r²SCAN+rVV10 it's from the path's end to the products apart.", "eV": {"r²SCAN+rVV10": 0.75, "HSE06-D3(BJ)": 0.67, "rev-vdW-DF2": 0.56, "RPBE": 1.29, "ωB97M-V": 0.65}, "agreement": "The slab's 4 methods with dispersion span 0.19 eV, or 25% of r²SCAN+rVV10's value.", "zero_point_term_to_add_eV": {"r²SCAN+rVV10": -0.03}}, {"quantity": "adsorption energy", "definition": "The energy of the adsorbed complex less that of the reactants apart. It's negative where the gas binds, before it reacts. Only places near the reacting sites were searched.", "eV": {"r²SCAN+rVV10": -0.68, "HSE06-D3(BJ)": -0.61, "rev-vdW-DF2": -0.42, "RPBE": 0.61, "ωB97M-V": -0.57}, "agreement": "The slab's 4 methods with dispersion agree on the sign, and span 0.26 eV, or 38% of r²SCAN+rVV10's value. RPBE, without dispersion, has the opposite sign to r²SCAN+rVV10.", "zero_point_term_to_add_eV": {"r²SCAN+rVV10": 0.03}}, {"quantity": "reaction energy", "definition": "The energy of the products apart less that of the reactants apart. It's negative where the step releases energy. The surface after was relaxed from this path's end, and may not be in its lowest form.", "eV": {"r²SCAN+rVV10": -0.09, "HSE06-D3(BJ)": 0.05, "rev-vdW-DF2": 0.12, "RPBE": 0.64, "ωB97M-V": -0.08}, "agreement": "The slab's 4 methods with dispersion disagree on the sign, and span 0.21 eV. RPBE, without dispersion, has the opposite sign to r²SCAN+rVV10.", "zero_point_term_to_add_eV": {"r²SCAN+rVV10": 0.02}}, {"quantity": "reaction energy before anything leaves", "definition": "The energy of the path's end less that of the reactants apart.", "eV": {"r²SCAN+rVV10": -0.84, "HSE06-D3(BJ)": -0.62, "rev-vdW-DF2": -0.35, "RPBE": 1.06, "ωB97M-V": -0.66}, "agreement": "The slab's 4 methods with dispersion agree on the sign, and span 0.49 eV, or 58% of r²SCAN+rVV10's value. RPBE, without dispersion, has the opposite sign to r²SCAN+rVV10.", "zero_point_term_to_add_eV": {"r²SCAN+rVV10": 0.05}}, {"quantity": "desorption energy of what leaves", "definition": "The energy of the products apart less that of the path's end. It includes the surface's relaxation afterwards, and no barrier to it was searched for.", "eV": {"r²SCAN+rVV10": 0.75, "HSE06-D3(BJ)": 0.67, "rev-vdW-DF2": 0.48, "RPBE": -0.43, "ωB97M-V": 0.58}, "agreement": "The slab's 4 methods with dispersion agree on the sign, and span 0.27 eV, or 36% of r²SCAN+rVV10's value. RPBE, without dispersion, has the opposite sign to r²SCAN+rVV10.", "zero_point_term_to_add_eV": {"r²SCAN+rVV10": -0.03}}, {"quantity": "reaction energy once the surface has settled", "definition": "The same equation's energy, with the surface after in the lowest form that a separate search found for the ligand on that atom. It was relaxed by DFT, at a cutoff of 570 eV throughout, and no path to it was calculated. This record's doubts don't cover that form.", "eV": {"r²SCAN+rVV10": -0.89, "rev-vdW-DF2": -0.8, "RPBE": -0.6, "HSE06-D3(BJ)": -0.92, "ωB97M-V": -0.92}, "agreement": "The slab's 4 methods with dispersion agree on the sign, and span 0.12 eV, or 13% of r²SCAN+rVV10's value. RPBE, without dispersion, has the same sign as r²SCAN+rVV10."}], "rate_constants": {"about": "log₁₀ of rates in s⁻¹ over one saddle at one site, by harmonic transition-state theory. Each takes its method's energies, and r²SCAN+rVV10's quantum vibrations of the atoms that the zero-point terms cover, with those under 50 cm⁻¹ raised to that. The spread is that of the methods with dispersion. It isn't the whole error, since tunnelling, other paths, anharmonic motion and the other atoms' entropy are left out. None is given where a barrier is too low for the theory, or from a molecule that the method binds by under 3kT. They haven't been checked against measurements, and aren't rates of growth or etching.", "tables": [{"of": "From the gas over the saddle. It's for a free site and an ideal gas at 1 Torr, and holds while adsorbed molecules mostly desorb again. None is given where they would mostly fill the site.", "rates": [{"celsius": 150, "log10_per_second": {"r²SCAN+rVV10": 1.6, "HSE06-D3(BJ)": 0.3, "rev-vdW-DF2": -2.1, "RPBE": -15.8, "ωB97M-V": -1.2}, "spread_in_decades": 3.7}, {"celsius": 250, "log10_per_second": {"r²SCAN+rVV10": 1.4, "HSE06-D3(BJ)": 0.3, "rev-vdW-DF2": -1.6, "RPBE": -12.6, "ωB97M-V": -0.9}, "spread_in_decades": 3.0}, {"celsius": 350, "log10_per_second": {"r²SCAN+rVV10": 1.3, "HSE06-D3(BJ)": 0.4, "rev-vdW-DF2": -1.2, "RPBE": -10.5, "ωB97M-V": -0.6}, "spread_in_decades": 2.5}]}, {"of": "From the adsorbed complex over the saddle. The molecule can desorb instead, so this doesn't rank gases by how readily they react. Another stretch of the step rises by more than this barrier, so the whole step can be slower.", "rates": [{"celsius": 150, "log10_per_second": {"r²SCAN+rVV10": 5.9, "HSE06-D3(BJ)": 5.4, "rev-vdW-DF2": 5.3, "RPBE": null, "ωB97M-V": 4.4}, "spread_in_decades": 1.5}, {"celsius": 250, "log10_per_second": {"r²SCAN+rVV10": 7.1, "HSE06-D3(BJ)": 6.7, "rev-vdW-DF2": 6.6, "RPBE": null, "ωB97M-V": 5.8}, "spread_in_decades": 1.3}, {"celsius": 350, "log10_per_second": {"r²SCAN+rVV10": 7.9, "HSE06-D3(BJ)": 7.6, "rev-vdW-DF2": 7.5, "RPBE": null, "ωB97M-V": 6.8}, "spread_in_decades": 1.1}]}, {"of": "Backwards from the path's end over the saddle. The molecule can desorb instead, so this doesn't rank gases by how readily they react.", "rates": [{"celsius": 150, "log10_per_second": {"r²SCAN+rVV10": 4.7, "HSE06-D3(BJ)": 6.0, "rev-vdW-DF2": 6.9, "RPBE": null, "ωB97M-V": 4.0}, "spread_in_decades": 2.9}, {"celsius": 250, "log10_per_second": {"r²SCAN+rVV10": 6.2, "HSE06-D3(BJ)": 7.3, "rev-vdW-DF2": 8.0, "RPBE": null, "ωB97M-V": 5.7}, "spread_in_decades": 2.3}, {"celsius": 350, "log10_per_second": {"r²SCAN+rVV10": 7.3, "HSE06-D3(BJ)": 8.1, "rev-vdW-DF2": 8.7, "RPBE": null, "ωB97M-V": 6.8}, "spread_in_decades": 1.9}]}]}, "states": {"about": "All of these are r²SCAN+rVV10's, unless a key names another method. An atom's number is its place in the cell, and a bonded neighbour is any atom within about 1.3 times the sum of the covalent radii, which at a saddle can be a mere contact. Energies count from the surface before the step, with any arriving gas far away. An imaginary wavenumber is from DFT's curvature along a direction that the optimiser's model gave, so its size is a lower limit. A slab's gap and edges are those of the whole thin slab at its k-points, surface states and underside included, so they aren't the material's own. Where a molecule has no bound empty level, its LUMO is a state of its box. The dipole is the whole cell's, and is positive where its positive end is on top.", "in_order": [{"state": "the surface before the step", "is": "a minimum", "lengths_Å": {"F141–Zn130": 1.94, "F141–Zn136": 1.94}, "bonded_neighbours_Å": {"Zn130": "F138 1.92, F141 1.94, F123 2.08, F106 2.23, O120 2.01", "Zn131": "F139 1.92, F144 1.94, F122 2.08, F107 2.23, O117 2.01", "Zn136": "O128 1.90, O120 2.09, F141 1.94, F139 1.95", "F141": "Zn130 1.94, Zn136 1.94"}, "bader_charges_e": {"Zn130": 1.46, "Zn131": 1.46, "Zn136": 1.41, "F141": -0.74}, "gap_eV": {"r²SCAN+rVV10": 1.79, "HSE06-D3(BJ)": 3.08}, "band_edges_from_the_vacuum_eV": {"r²SCAN+rVV10": {"highest_filled": -7.93, "lowest_empty": -6.14}, "HSE06-D3(BJ)": {"highest_filled": -8.88, "lowest_empty": -5.8}}, "dipole_e_Å": -0.04}, {"state": "the arriving gas", "is": "a molecule of PCl₃", "lengths_Å": {"P145–Cl147": 2.06}, "bonded_neighbours_Å": {"P145": "Cl147 2.06, Cl146 2.06, Cl148 2.06", "Cl147": "P145 2.06"}, "bader_charges_e": {"P145": 1.64, "Cl147": -0.55}, "homo_lumo_gap_eV": {"r²SCAN+rVV10": 5.21, "HSE06-D3(BJ)": 6.04}}, {"state": "the adsorbed complex", "is": "a minimum off the path, the lowest that was found with the gas whole, which may lie at another site", "energy_eV": -0.68, "lengths_Å": {"P145–Cl147": 2.04, "P145–Zn133": 2.61, "P145–F144": 2.73}, "bonded_neighbours_Å": {"Zn133": "O125 1.90, O117 2.12, F144 2.01, F138 2.03, P145 2.61", "F144": "Zn131 1.93, Zn133 2.01", "P145": "Cl146 2.02, Cl147 2.04, Cl148 2.05, Zn133 2.61", "Cl147": "P145 2.04"}, "bader_charges_e": {"Zn133": 1.36, "F144": -0.75, "P145": 1.72, "Cl147": -0.53, "sum over the atoms from the gas": 0.12}, "gap_eV": {"r²SCAN+rVV10": 1.73, "HSE06-D3(BJ)": 2.82}, "dipole_e_Å": 0.21, "other_bonds_since_the_reactants": "Zn133–P145 formed"}, {"state": "the path's start", "is": "a minimum", "energy_eV": -0.43, "lengths_Å": {"Cl147–Zn131": 2.71, "P145–F141": 2.69, "P145–Cl147": 2.07, "F141–Zn130": 1.92, "F141–Zn136": 2.04}, "other_bonds_since_the_reactants": "F107–Zn136, Zn112–F139 and Zn136–P145 formed, and F107–Zn131 and Zn136–F139 parted"}, {"state": "the saddle", "is": "a saddle", "energy_eV": -0.16, "lengths_Å": {"Cl147–Zn131": 2.48, "P145–F141": 1.99, "P145–Cl147": 2.28, "F141–Zn130": 1.99, "F141–Zn136": 2.73}, "angles_deg": {"P145–Cl147–Zn131": 111, "Cl147–P145–F141": 173, "Zn130–F141–P145": 132, "Zn136–F141–P145": 56}, "imaginary_wavenumber_per_cm": 100, "bonded_neighbours_Å": {"Zn130": "F138 1.89, F141 1.99, F123 2.08, F106 2.25, O120 1.96", "Zn131": "F139 1.90, F144 1.91, F122 2.12, O117 2.09, Cl147 2.48", "Zn136": "O128 1.89, O120 1.96, F107 1.99, P145 2.31", "F141": "P145 1.99, Zn130 1.99", "P145": "F141 1.99, Cl148 1.99, Cl146 2.01, Cl147 2.28, Zn136 2.31", "Cl147": "P145 2.28, Zn131 2.48"}, "bader_charges_e": {"Zn130": 1.46, "Zn131": 1.42, "Zn136": 1.23, "F141": -0.74, "P145": 1.77, "Cl147": -0.49}, "gap_eV": {"r²SCAN+rVV10": 1.79, "HSE06-D3(BJ)": 3.0}, "dipole_e_Å": 0.26, "other_bonds_since_the_reactants": "F107–Zn136 and Zn112–F139 formed, and F107–Zn131 and Zn136–F139 parted"}, {"state": "the path's end", "is": "a minimum", "energy_eV": -0.84, "lengths_Å": {"Cl147–Zn131": 2.24, "P145–F141": 1.58, "P145–Cl147": 3.18, "F141–Zn130": 3.03, "F141–Zn136": 3.43}, "bonded_neighbours_Å": {"Zn130": "F138 1.85, F123 2.04, F106 2.07, O120 1.86", "Zn131": "F144 1.94, F139 1.99, F122 2.22, O117 2.04, Cl147 2.24", "Zn136": "O128 1.88, O120 2.19, F107 2.06, P145 2.42, Cl147 2.45", "F141": "P145 1.58", "P145": "F141 1.58, Cl148 1.99, Cl146 2.02, Zn136 2.42", "Cl147": "Zn131 2.24, Zn136 2.45"}, "bader_charges_e": {"Zn130": 1.39, "Zn131": 1.39, "Zn136": 1.25, "F141": -0.82, "P145": 2.04, "Cl147": -0.6}, "gap_eV": {"r²SCAN+rVV10": 1.82, "HSE06-D3(BJ)": 3.08}, "dipole_e_Å": 0.41, "other_bonds_since_the_reactants": "F107–Zn136, Zn112–F139, Zn113–F139, Zn136–P145 and Zn136–Cl147 formed, and F107–Zn131 and Zn136–F139 parted"}, {"state": "the surface after the step", "is": "a minimum", "lengths_Å": {"Cl147–Zn131": 2.34}, "bonded_neighbours_Å": {"Zn130": "F138 1.86, F123 2.03, F106 2.04, O120 1.89", "Zn131": "F144 1.92, F139 1.99, F122 2.14, O117 2.10, Cl147 2.34", "Zn136": "O128 1.88, O120 2.00, F107 2.09, Cl147 2.23", "Cl147": "Zn136 2.23, Zn131 2.34"}, "bader_charges_e": {"Zn130": 1.41, "Zn131": 1.41, "Zn136": 1.29, "Cl147": -0.57}, "gap_eV": {"r²SCAN+rVV10": 1.79, "HSE06-D3(BJ)": 3.08}, "band_edges_from_the_vacuum_eV": {"r²SCAN+rVV10": {"highest_filled": -7.7, "lowest_empty": -5.91}, "HSE06-D3(BJ)": {"highest_filled": -8.62, "lowest_empty": -5.55}}, "dipole_e_Å": 0.13, "other_bonds_since_the_reactants": "F107–Zn136, Zn112–F139, Zn113–F139 and Zn136–Cl147 formed, and F107–Zn131 and Zn136–F139 parted"}, {"state": "the leaving gas", "is": "a molecule of PCl₂F", "lengths_Å": {"P145–F141": 1.58}, "bonded_neighbours_Å": {"F141": "P145 1.58", "P145": "F141 1.58, Cl148 2.05, Cl146 2.05"}, "bader_charges_e": {"F141": -0.81, "P145": 1.94}, "homo_lumo_gap_eV": {"r²SCAN+rVV10": 5.47, "HSE06-D3(BJ)": 6.33}}]}, "structures": {"about": "Positions in Å of the reacting groups and the atoms that hold them, with the vacuum along +z. The minima and saddles are r²SCAN+rVV10's. The slab is periodic in its plane, so two bonded atoms may be printed a cell apart.", "the path's start": "F106 7.64 -0.86 15.85; F107 10.96 4.02 15.91; O117 12.86 7.25 16.25; O120 9.34 1.60 16.15; F122 14.02 4.59 16.86; F123 10.67 -0.95 16.88; O128 12.45 1.74 17.08; Zn130 8.95 0.13 17.40; Zn131 12.61 5.88 17.68; Zn136 10.69 2.43 17.39; F138 7.87 -1.11 18.34; F139 10.80 5.45 17.93; F141 9.63 1.33 18.73; F144 13.42 7.10 18.90; P145 11.41 3.12 19.67; Cl146 12.09 1.47 20.60; Cl147 13.06 4.36 19.87; Cl148 10.09 3.92 20.96", "the saddle": "F106 7.67 -0.79 15.85; F107 10.98 4.14 15.83; O117 12.86 7.17 16.32; O120 9.34 1.61 16.19; F122 14.08 4.57 16.89; F123 10.66 -0.90 16.91; O128 12.46 1.79 16.97; Zn130 8.95 0.16 17.44; Zn131 12.58 5.74 17.83; Zn136 10.76 2.61 17.09; F138 7.92 -1.15 18.32; F139 10.69 5.62 17.82; F141 9.29 1.34 19.01; F144 13.45 7.00 18.97; P145 10.73 2.66 19.40; Cl146 11.68 1.17 20.35; Cl147 12.51 4.06 19.65; Cl148 9.53 3.57 20.70", "the path's end": "F106 7.61 -0.86 15.81; F107 10.95 4.21 15.96; O117 12.98 7.22 16.28; O120 9.38 1.66 16.28; F122 14.19 4.55 16.84; F123 10.65 -0.95 16.85; O128 12.36 1.80 17.00; Zn130 8.90 0.07 17.13; Zn131 12.64 5.86 17.76; Zn136 10.83 2.80 17.46; F138 8.07 -1.08 18.31; F139 10.74 6.38 17.47; F141 7.82 2.21 18.98; F144 13.40 7.16 18.96; P145 9.20 2.92 19.24; Cl146 9.90 1.71 20.70; Cl147 12.15 4.10 19.06; Cl148 8.67 4.58 20.22"}, "notes_on_the_results": {"doubts": ["At the path's start F139 has already moved 1.4 Å, and bonded to a new metal atom. That move's saddle wasn't sought, and may be the higher one.", "In the adsorbed complex, from which the barrier counts, the gas is bonded to Zn133 and not to the reacting site. It binds there by 0.68 eV in r²SCAN+rVV10, so much of that value may be its release, and not the reaction's own barrier.", "This path leaves the surface 0.80 eV above its lowest form, so its reaction energy, and any rise to its products, overstate what the exchange has to cost."]}, "run_times": ["search for a molecule's low forms with the learned potential OrbMol-v2, 2 runs (4 atoms): 9 to 13 s each on 8 vCPUs (AMD EPYC, Intel Xeon).", "search for the step's paths with the learned potential PET-MAD and D3(BJ) (148 atoms): 5,425 s on 16 vCPUs (AMD EPYC).", "r²SCAN+rVV10 relaxation, with the learned potential PET-MAD choosing the steps, 13 runs (144 to 148 atoms): 44 to 315 s each on 16 vCPUs (AMD EPYC, Intel Xeon).", "r²SCAN+rVV10 single point, with a search for lower electronic states, 16 runs (144 to 148 atoms): 71 to 260 s each on 16 vCPUs (AMD EPYC, AMD EPYC 9755, Intel Xeon).", "r²SCAN+rVV10 relaxation of a molecule in the DFT code, with the learned potential PET-MAD choosing the steps, 3 runs (4 atoms): 21 to 23 s each on 8 vCPUs (AMD EPYC, Intel Xeon).", "r²SCAN+rVV10 single point of a molecule in the DFT code, with a search for lower electronic states, 5 runs (4 atoms): 28 to 61 s each on 8 vCPUs (AMD EPYC, AMD EPYC 9755, Intel Xeon).", "r²SCAN+rVV10 search for saddles and their ends in the DFT code, with the learned potential PET-MAD choosing the steps (148 atoms): 2,148 s on 16 vCPUs (Intel Xeon).", "rev-vdW-DF2 single point of a molecule in the DFT code, with a search for lower electronic states, 4 runs (4 atoms): 25 to 46 s each on 8 vCPUs (AMD EPYC 9755, Intel Xeon).", "RPBE single point of a molecule in the DFT code, with a search for lower electronic states, 4 runs (4 atoms): 7 to 30 s each on 8 vCPUs (AMD EPYC, Intel Xeon).", "HSE06-D3(BJ) single point of a molecule in the DFT code, with a search for lower electronic states, 4 runs (4 atoms): 26 to 46 s each on 8 vCPUs (AMD EPYC 9755, Intel Xeon).", "ωB97M-V single point of a molecule in the DFT code, with a search for lower electronic states, 4 runs (4 atoms): 63 to 146 s each on 8 vCPUs (AMD EPYC 9755, Intel Xeon).", "rev-vdW-DF2 single point, with a search for lower electronic states, 3 runs (144 atoms): 48 to 76 s each on 16 vCPUs (AMD EPYC).", "RPBE single point, with a search for lower electronic states, 3 runs (144 atoms): 33 to 54 s each on 16 vCPUs (AMD EPYC).", "HSE06-D3(BJ) single point, with a search for lower electronic states, 2 runs (144 atoms): 15 to 17 s each on one H100.", "ωB97M-V single point, with a search for lower electronic states (144 atoms): 29 s on one H100.", "rev-vdW-DF2 single points on 4 structures in the DFT code, with a search for lower electronic states (148 atoms): 549 s on 16 vCPUs (AMD EPYC 9755).", "RPBE single points on 4 structures in the DFT code, with a search for lower electronic states (148 atoms): 351 s on 16 vCPUs (AMD EPYC 9755).", "HSE06-D3(BJ) single points on 4 structures in the DFT code, with a search for lower electronic states (148 atoms): 88 s on one H100.", "ωB97M-V single points on 4 structures in the DFT code, with a search for lower electronic states (148 atoms): 127 s on one H100.", "r²SCAN+rVV10 force constants by finite differences in the DFT code, 5 runs (144 to 148 atoms): 753 to 2,528 s each on 16 vCPUs (AMD EPYC, AMD EPYC 9755, Intel Xeon).", "r²SCAN+rVV10 force constants by finite differences in the DFT code, 2 runs (4 atoms): 105 to 132 s each on 8 vCPUs (AMD EPYC 9755, Intel Xeon).", "search for bound states with the learned potential PET-MAD and D3(BJ) (148 atoms): 377 s on 16 vCPUs (AMD EPYC).", "HSE06-D3(BJ) single point, with a search for lower electronic states (144 atoms): 15 s on one H200.", "ωB97M-V single point, with a search for lower electronic states, 2 runs (144 atoms): 29 to 31 s each on one H200.", "search for low forms with the learned potential PET-MAD and D3(BJ) (144 atoms): 975 s on 16 vCPUs (AMD EPYC).", "r²SCAN+rVV10 relaxation of a molecule in the DFT code, with the learned potential OrbMol-v2 choosing the steps, 2 runs (4 atoms): 22 to 41 s each on 16 vCPUs (AMD EPYC, Intel Xeon)."]}